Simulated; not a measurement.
{"formula": "UCmO4", "space_group": "R-3m", "property": "magnetic ground state among collinear orders", "method": {"name": "r²SCAN+U (U = 1 eV on uranium)", "program": "dft", "known_error": "On oxides and halides of Ce and uranium we have tested it on only two measured magnets, which are too few to give its error."}, "notes": ["The moments are spins alone, and a site's is that within a sphere whose radius is about 0.4 of its atom's shortest bond.", "The values with spin–orbit coupling rest on a further run, with no atom moved and the spins started along c. All the others leave it out. A small change in an actinide's spin doesn't show that the coupling matters little.", "Nearly all the compounds of Cm from which the hull is built are copies of like elements' compounds, so a missing competing phase is likelier than usual.", "The moments on uranium are the spins alone, without the orbital moment, which opposes the spin and is usually as large or larger. The real moments on uranium, and their order, may be quite different, or they may vanish.", "In our tests on UO₂, CeO₂ and CeF₃, the gap in r²SCAN+U was about 1 to 3 eV too narrow (against the measured gaps in Chen and Kaltsoyannis, J. Phys. Chem. C 126, 11426, 2022; Lukens et al., Chemical Science, 2023; and Itoh et al., Journal of Luminescence, 2009).", "With spin–orbit coupling a gap in r²SCAN+U is usually too narrow, so it needn't be nearer the real one than the gap without."], "caution": "Some of these results are doubtful; see the notes after them.", "structure": {"cell": {"a": 3.909, "c": 18.353}, "sites": [["U", "3a", 0, 0, 0], ["Cm", "3b", 0, 0, 0.5], ["O", "6c", 0, 0, 0.1165], ["O", "6c", 0, 0, 0.3665]], "relaxed_in": "r²SCAN+U (U = 1 eV on uranium)", "starting_structure": "a guess, made by putting other elements into another crystal's structure, with its cell estimated from like compounds, by learned potentials and a fit to DFT's volumes"}, "values": {"magnetic_order": "antiferromagnetic", "kind_of_order_is_decided_in_this_method": true, "net_moment_μB_per_formula_unit": 0.0, "site_moments_μB": {"U": [0.88, -0.88], "Cm": [6.45, -6.45]}, "with_spin_orbit": {"sizes_of_spin_moments_μB": {"U": 0.81, "Cm": 6.27}}, "without_it_on_the_same_k_points": {"sizes_of_spin_moments_μB": {"U": 0.88, "Cm": 6.45}}, "list_of_orders": [{"order": "the ground state's order (spins opposed in none of the Cm–U pairs at 3.76 Å, half at 3.82 Å and 2/3 of the U–U pairs at 6.52 Å)", "energy_meV_per_magnetic_atom": -4.4}, {"order": "spins opposed in half of the Cm–U pairs at 3.76 Å, half at 3.82 Å and 2/3 of the U–U pairs at 6.52 Å", "energy_meV_per_magnetic_atom": -2.9}, {"order": "spins opposed in half of the Cm–U pairs at 3.76 Å, half at 3.82 Å and 1/3 of the U–U pairs at 6.52 Å", "energy_meV_per_magnetic_atom": -2.9}, {"order": "spins opposed in all of the Cm–U pairs at 3.76 Å, half at 3.82 Å and 2/3 of the U–U pairs at 6.52 Å", "energy_meV_per_magnetic_atom": -1.6}, {"order": "parallel spins", "energy_meV_per_magnetic_atom": 0}, {"order": "Cm opposed to U (spins opposed in all of the Cm–U pairs at 3.76 Å, all at 3.82 Å and none of the U–U pairs at 6.52 Å)", "energy_meV_per_magnetic_atom": 8.0}]}, "ground_state": {"method": "r²SCAN+U", "program": "dft", "energy_above_hull_meV_per_atom": 0}, "notes_on_the_results": {"notes": ["By their coarse meshes of k-points, the list's energies can be several meV off.", "Spins are opposed in 1/3 of the Cm–U pairs at 3.80 Å and in 2/3 of the Cm–Cm pairs at 3.91 Å. The spins form alternating (012) layers, 3.2 Å apart.", "This is the lowest state found from ten collinear starts. The list's distances and energies, per U or Cm atom, are from rougher runs with fewer k-points, on the structure relaxed from parallel spins. With the two compared states relaxed and with the full k-points, this state lies 4.5 meV per U or Cm atom below parallel spins. The list leaves out further states, from −1.1 up.", "An order of the f orbitals strains the crystal by up to 2.0% and shifts atoms by up to 0.02 Å, which is averaged out in the structure that is given. Before that averaging, U has 8 O (2 at 2.14, 2 at 2.28 and 4 at 2.37 Å); Cm has 8 O (2 at 2.41 and 6 at 2.45 Å).", "The electrons with a U may settle in several states, and this is the lowest that a search found in this cell. The orbitals with a U have less symmetry than the starting structure, and the atoms were free to follow. An order of f orbitals can distort a crystal far more here than it really does. A run that starts from free atoms' orbitals, with high parallel spins, ends instead in a metal. Before DFT's relaxation, which may have begun from a structure that a learned potential had relaxed, that lies 52 meV per atom above the lowest state that a search of the orbitals finds."]}}